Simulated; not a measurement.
{"formula": "MgZn6Ga", "space_group": "Pmm2", "property": "relaxed structure and formation energy", "method": {"name": "r²SCAN", "program": "dft", "known_error": "On alloys and other crystals with few anions or none in our tests, it missed measured formation enthalpies by 0.05 eV per atom and volumes by 1.5% on average. Its competing phases and elements may have used any of our builds. Put on one zero, their energies agreed within 0.13 meV per atom in nine of ten, but about one magnetic run in fifty ended in another state."}, "notes": ["The hull is built from a list of measured and predicted phases of these elements, in the same method. Most of those were relaxed by a learned potential and then loosely by DFT, which in a few left the potential's cell as it was.", "The states at the Fermi level are averaged over about 0.1 eV.", "A label such as Zn1 counts that element's sites, in the structure's order.", "The formation energy is relative to hcp Mg, hcp Zn and α-Ga.", "Our list of phases has no other structure of this formula, so none was compared."], "caution": "Some of these results are doubtful; see the notes after them.", "structure": {"cell": {"a": 4.19, "b": 5.251, "c": 5.828}, "sites": [["Mg", "1a", 0, 0, 0], ["Zn", "1b", 0, 0.5, 0.1665], ["Zn", "1c", 0.5, 0, 0.658], ["Zn", "2g", 0, 0.2585, 0.5575], ["Zn", "2h", 0.5, 0.2404, 0.2409], ["Ga", "1d", 0.5, 0.5, 0.813]], "relaxed_in": "r²SCAN", "before_relaxation": {"source": "a calculated one from the Alexandria database", "space_group": "Pmm2", "cell": {"a": 4.512, "b": 5.395, "c": 5.393}, "sites": [["Mg", "1a", 0, 0, 0], ["Zn", "1b", 0, 0.5, 0.0971], ["Zn", "1c", 0.5, 0, 0.6581], ["Zn", "2g", 0, 0.2539, 0.5268], ["Zn", "2h", 0.5, 0.2466, 0.198], ["Ga", "1d", 0.5, 0.5, 0.7355]]}}, "values": {"formation_energy_eV_per_atom": 0.018, "energy_above_hull_meV_per_atom": 86, "cohesive_energy_eV_per_atom": 1.65, "band_gap_eV": 0.0, "states_at_fermi_level_per_eV_per_atom": 0.24, "unenhanced_sommerfeld_coefficient_mJ_per_K2_per_mol_of_atoms": 0.57, "density_g_per_cm3": 6.3, "volume_Å3_per_atom": 16.03, "magnetic_order": "none", "dimensions_of_bonding": 3, "is_polar": true, "nearest_neighbours_Å": {"Zn–Zn": 2.53, "Zn–Ga": 2.78, "Mg–Zn": 2.8}, "neighbours": {"Mg": "10 Zn at 2.80 to 2.91 Å", "Zn1": "6 Zn (4 at 2.54 and 2 at 2.61 Å), 2 Mg at 2.80 Å and 2 Ga at 2.94 Å", "Zn2": "6 Zn (4 at 2.56 and 2 at 2.74 Å), 2 Ga at 2.78 Å and 2 Mg at 2.89 Å", "Zn3": "7 Zn at 2.54 to 2.79 Å, 2 Ga at 2.87 Å and 1 Mg at 2.91 Å", "Zn4": "7 Zn at 2.53 to 2.79 Å, 2 Mg at 2.82 Å and 1 Ga at 2.84 Å", "Ga": "10 Zn at 2.78 to 2.94 Å"}, "shortest_distances_of_other_pairs_Å": {"Mg–Ga": 3.53}, "lowest_mixture_of_other_formulas": [{"formula": "Mg2Zn11", "space_group": "Pm-3", "share_of_atoms": 0.812, "formation_energy_eV_per_atom": -0.084, "structure_is_from": "the Materials Project"}, {"formula": "Ga", "share_of_atoms": 0.125}, {"formula": "Zn", "share_of_atoms": 0.062}], "energy_above_that_mixture_meV_per_atom": 86}, "notes_on_the_results": {"notes": ["DFT reaches this structure both by itself and after a learned potential has taken the relaxation's first steps. No distortion of lower symmetry was looked for, except any that an order of spins or orbitals brings, so the crystal may be unstable against one.", "In a separate calculation of its elastic constants at 0 K, a strain lowered the structure's energy, so it came out mechanically unstable. These values are for it undistorted.", "The crystal's relaxation moved far from the starting structure.", "No lower state came from starting with parallel spins."]}, "run_times": {"relaxation_and_ground_state": ["The learned potential PET-MAD, first guess at the structure, which DFT may not use (8 atoms): 15 s on 4 vCPUs (AMD EPYC).", "r²SCAN single point, 6 runs (8 atoms): from 10 s (240 k-points, light settings) to 26 s (672 k-points) on 4 vCPUs (AMD EPYC), summing to 95 s.", "r²SCAN relaxation, 4 runs (8 atoms, 300 k-points): from 6 s (2 steps) to 15 s (11 steps) on 16 vCPUs (AMD EPYC), summing to 45 s.", "r²SCAN relaxation, 2 runs (8 atoms, 120 k-points): 10 s (2 steps) and 29 s (10 steps) on 4 vCPUs (AMD EPYC).", "r²SCAN single point with band energies (8 atoms, 350 k-points, bands at 300 k-points): 7 s on 16 vCPUs (AMD EPYC).", "Together these used 24 vCPU-minutes."]}}